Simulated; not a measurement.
{"formula": "CeZnAsN", "space_group": "R-3m", "property": "elastic stiffness", "method": {"name": "r²SCAN, from the stresses under strains of about 1% with the atoms relaxed, at 0 K", "program": "dft", "known_error": "In our tests of r²SCAN on semiconductors and insulators without moments, the bulk modulus was typically 6% from the measured one (167 crystals), and the shear modulus 4%, mostly too high (57)."}, "notes": ["The constants are the independent ones, in Voigt's notation, with x along a and y in the plane of a and b.", "The first three moduli are a polycrystal's, as Hill's means of Reuss's and Voigt's bounds, and they give the sound speeds and the Debye temperature. The hydrostatic bulk modulus is a single crystal's, in the limit of zero pressure. The minimum conductivity is Cahill's estimate of what vibrations alone would carry in the same solid fully disordered, at high temperature, and isn't the crystal's.", "An elastically stable crystal can still have unstable vibrations."], "caution": "The crystal's structure or ground state is in some doubt; see the notes after the results.", "values": {"bulk_modulus_GPa": 94.3, "shear_modulus_GPa": 48.9, "young_modulus_GPa": 125, "poisson_ratio": 0.28, "elastically_stable": true, "elastic_constants_GPa": {"C11": 172, "C12": 68.2, "C13": 52.8, "C33": 160, "C44": 42.6, "C14": 2.8}, "density_g_per_cm3": 6.72, "hydrostatic_bulk_modulus_GPa": 94.1, "bulk_modulus_bounds_GPa": [94.1, 94.5], "shear_modulus_bounds_GPa": [48.4, 49.3], "universal_anisotropy_index": 0.1, "bulk_over_shear_modulus": 1.93, "young_moduli_along_x_y_z_GPa": [137, 137, 137], "linear_compressibilities_along_x_y_z_per_TPa": [3.27, 3.27, 4.09], "longitudinal_sound_speed_km_per_s": 4.87, "transverse_sound_speed_km_per_s": 2.7, "mean_sound_speed_km_per_s": 3.01, "debye_temperature_K": 340, "minimum_lattice_thermal_conductivity_W_per_m_K": 0.83}, "structure": {"cell": {"a": 4.004, "c": 31.461}, "sites": [["Ce", "6c", 0, 0, 0.1227], ["Zn", "6c", 0, 0, 0.3045], ["As", "6c", 0, 0, 0.3878], ["N", "6c", 0, 0, 0.1939]], "relaxed_in": "r²SCAN", "starting_structure": "a calculated one, made by putting other elements into a structure from the Materials Project or the Crystallography Open Database and relaxing it with the learned potential PET-OMat"}, "ground_state": {"method": "r²SCAN", "program": "dft", "energy_above_hull_meV_per_atom": 0, "magnetic_order": "none"}, "notes_on_the_results": {"notes": ["The remaining notes are on the crystal's structure and ground state.", "In r²SCAN, a gap as narrow as this crystal's is often half the real one, or less."]}, "run_times": {"this_property": ["r²SCAN relaxation in a fixed cell for the elastic constants, 5 runs (8 atoms, 17×17×17 k-mesh): from 2.0 min (3 steps) to 12 min (6 steps) on 16 vCPUs (Intel Xeon), summing to 43 min.", "r²SCAN single point for the elastic constants (8 atoms, 17×17×17 k-mesh): 42 s on 16 vCPUs (Intel Xeon).", "Together these used 12 vCPU-hours."]}}